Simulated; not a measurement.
{"property": "capture of carriers at a defect's level", "host": "Hf₀.₅Zr₀.₅O₂ in hafnia's polar orthorhombic form, with Hf and Zr in alternate (001) planes", "formula": "HfZrO4", "space_group": "Pc", "defect": "C on a site of O next to Si on a site of Hf", "symbol": "C_O–Si_Hf", "level": "(-1/-2)", "lies_on": "site 4 of O's 4 kinds (2 Hf and 2 Zr at a mean 2.19 Å in the crystal)", "method": "Every value is calculated by DFT, and not measured, in our plane-wave PAW DFT code. Each is under its method's name: the screened hybrid HSE06; DD-r²SCAN, which is r²SCAN with a share of 1/ε∞ = 0.205 of unscreened exact exchange; the middle-range hybrid HISS; or plain r²SCAN, whose gap is too narrow. The cell has 144 sites, on r²SCAN's lattice, with one mean-value k-point and smooth cutoffs centred on 510 eV (HSE06 and HISS) and 540 eV (DD-r²SCAN and r²SCAN). Each charge's start came from a search of many sites, shapes and spins in r²SCAN and HSE06, on an earlier build. HSE06 relaxed those starts. To find two states that a downhill path joins, one charge's structure is then given the other charge and relaxed. Each method relaxed both states at those spins, and followed each along the line through the minima, with closed shells kept unpolarised. Lower electronic states were searched for at both minima's structures, and not at the other points. The points take a looser SCF tolerance than the default, which moved a test's energy by under 0.2 meV. Where the carrier leaves its orbital on the defect, the difference of the two curves is extended as a straight line. Levels have Kumagai and Oba's correction (Phys. Rev. B 89, 195205), and count from that method's own band edges. The ions beyond the cell are added, as a second vibration that a point charge displaces, to the relaxation energies, Huang–Rhys factors, light, barriers and cross-sections. Cross-sections follow Alkauskas, Yan and Van de Walle (Phys. Rev. B 90, 075202), on each method's anharmonic curves. All take HSE06's electron–phonon coupling with the bands within 26 meV of the edge, uncorrected for the cell's charge, and a point charge's Sommerfeld factor at HSE06's harmonic mean mass. That analysis is by our own code. There is no spin–orbit coupling, dispersion term, vibrational entropy or narrowing of the gap by vibrations.", "lab_check": {"result": "This kind missed most of the marks that were set before it was compared with measurements. Only its levels passed. The figures are HSE06's, mostly for Si, Ge and GaN, and no gate oxide or silicon nitride was checked.", "levels": "Passed in HSE06 and DD-r²SCAN, and missed in the other two. 55 of 57 were found, and missed by 0.13 eV on average (10% of the gap), and by up to 0.67. DD-r²SCAN's missed by 0.13, HISS's by 0.18 and r²SCAN's by 0.28. Differences within a host missed by 0.14 eV, which is 90% of their mean size, though those over 0.2 eV had the right sign in 93% of pairs. The only three in oxides (Ga₂O₃ and ZnO) were all about 0.4 eV too shallow (34 to 71% of their depth). HSE06's gaps of GaN and AlN are 8% too narrow, and the other hybrids' 5 to 16% too wide. Oxides' gaps may be further off.", "relaxation_energies": "Missed. 20 were too large by 0.17 eV on average (53% of the measured mean), as an offset and not a factor, and the other hybrids' were larger still. In GaN about 0.07 eV of that comes from how the measured ones are defined. Changes within a host were good to 28%, and those over 0.1 eV had the right sign in 96% of pairs. Ten phonon energies were 37% too low, largely as they leave out the ions beyond the cell.", "light": "Missed. All 16 energies were too low, by 0.45 eV on average (17%; DD-r²SCAN's missed by 12% and HISS's by 11%) and by up to 1.3 in ZnO, though changes over 0.2 eV within a host all had the right sign. Ten widths in GaN were within 11% on average, but their order was unreliable.", "cross_sections": "Missed badly. 30 of 44 got a value. The 16 that release under three times their relaxation energy were off by a median factor of 10, and by up to 10⁵. The other 14 were off by a median factor of about 6,000, and by up to 10¹⁰ or more, nearly all too low, as were all 7 at attractive centres.", "barriers": "Missed. The cross-sections' own had a value for only 11, which missed by 0.02 eV on average, or as much as their size. Of the 16 classical barriers on the curves, 8 were under 0.1 eV, and the rest were 0.12 to 2.3 eV. So a high barrier or a small cross-section here doesn't show that the real capture is slow."}, "known_error": "A random sample, of 69 levels of 25 defects, was repeated in HSE06 in a cell about twice as large, at one k-point. In gaps over 2 eV the levels moved by 0.3% of the gap on average, the relaxation energies by 1.5% of their mean and the barriers by 5% of theirs. In narrower gaps those were 1.3%, 7% and 27%, the last mostly in a few cases. Cross-sections typically moved under twofold, but at worst by over 10⁵ (in Ge). By the later, fuller set of those repeats, about one in nine distances between the minima, and one in seven Huang–Rhys factors, moved by 10% or more. Searching 26 crossings in all coordinates changed their barriers by about 20% of their mean, and lowered 5 by over 0.1 eV. In a small cell, VASP's HSE06 repeated 172 sums of the two relaxation energies to 0.3% of their mean in the wider gaps, and to 0.5% in the narrower. In one more it ended in another electronic state, and was 55% higher. A barrier that rests on an extended curve is rough. Searching 61 defects again, with three times the random moves, found a lower state at 7 of their 183 stable charges (4%).", "definitions": "Q is the mass-weighted distance along the straight line from the higher charge's minimum (x = 0) to the lower's (x = 1). A charge's relaxation energy is its energy at the other's structure above its own minimum. Its phonon energy is from the cell's curvature along Q about that minimum, and its Huang–Rhys factor counts the phonons in its relaxation. A barrier on the curves is the least classical energy at which the two states meet, with the carrier at its band's edge. Tunnelling or a crossing off the line can make a real activation energy far lower, and a repulsive centre's field adds to it. Marcus's is (released − λ)²/4λ, for the mean relaxation energy λ, where the two are within twofold. A capture is inverted if it releases more than the final charge's relaxation energy. Light's energies are vertical ones, between the level and that band's edge. They're given where they lie in the gap and both charges keep the carrier on the defect, and don't show that it glows. A width is at half height, for a Gaussian. It takes one vibration along the line for all those in the cell, and so is narrower than they would give wherever soft and stiff ones both take part. A cross-section is for direct capture by many phonons alone, into one final structure, and is the coefficient over √(3kT/m), with the density-of-states mass. It leaves out capture through excited or hydrogen-like states, other vibrations, Auger capture and light, so a real one can be far larger. The carrier is taken to be in its band, though many oxides trap holes by themselves. A host's atom between the sites, with an empty site beside it, has sometimes just swung aside by about 1 Å, with its bonds whole. A small v is a vacancy.", "notes_with_values_in_HSE06_unless_they_name_another_method": ["In this host HSE06 traps a hole with no defect, about 0.35 eV from its band's edge. So a defect binds one only by as much as its level is deeper than that.", "Some of these results are doubtful; see the notes after them."], "band_gap_eV": {"HSE06": 5.62, "DD-r²SCAN": 6.33, "HISS": 6.49, "r²SCAN": 4.47}, "level_above_valence_band_eV": {"HSE06": 3.4, "DD-r²SCAN": 3.89, "HISS": 4.16, "r²SCAN": 2.69}, "distance_between_the_minima_u½Å": {"HSE06": 2.43, "DD-r²SCAN": 2.42, "HISS": 2.43, "r²SCAN": 2.37}, "longest_move_of_an_atom_Å": {"HSE06": 0.11, "DD-r²SCAN": 0.1, "HISS": 0.1, "r²SCAN": 0.1}, "part_of_each_relaxation_energy_from_ions_beyond_the_cell_eV": 0.29, "states": [{"charge": -1, "net_spin_μB": 1, "structure_in_HSE06": "One Si lies 0.64 Å from a 7-fold site of Hf, with 3 O at 1.67 to 1.73 Å and 1 C at 1.87 Å. One C lies 0.44 Å from a 4-fold site of O, with 1 Si at 1.87 Å, 2 Zr at 2.32 to 2.44 Å, 1 Hf at 2.35 Å and 8 O at 2.48 to 2.93 Å. Those two atoms are 1.87 Å apart. Only an atom's twelve nearest neighbours are counted, and others may be as near as the last.", "relaxation_energy_eV": {"HSE06": 1.05, "DD-r²SCAN": 1.08, "HISS": 1.13, "r²SCAN": 0.98}, "phonon_energy_meV": {"HSE06": 33, "DD-r²SCAN": 33, "HISS": 34, "r²SCAN": 32}, "Huang_Rhys_factor": {"HSE06": 27.0, "DD-r²SCAN": 27.0, "HISS": 28.0, "r²SCAN": 25.0}}, {"charge": -2, "net_spin_μB": 0, "structure_in_HSE06": "One Si lies 0.62 Å from a 7-fold site of Hf, with 3 O at 1.69 to 1.79 Å and 1 C at 1.86 Å. One C lies 0.34 Å from a 4-fold site of O, with 1 Si at 1.86 Å, 2 Zr at 2.20 to 2.28 Å, 1 Hf at 2.24 Å and 5 O at 2.64 to 2.80 Å. Those two atoms are 1.86 Å apart.", "relaxation_energy_eV": {"HSE06": 1.04, "DD-r²SCAN": 1.06, "HISS": 1.11, "r²SCAN": 0.97}, "phonon_energy_meV": {"HSE06": 34, "DD-r²SCAN": 34, "HISS": 35, "r²SCAN": 33}, "Huang_Rhys_factor": {"HSE06": 26.0, "DD-r²SCAN": 26.0, "HISS": 27.0, "r²SCAN": 24.0}}], "electron_capture": {"reaction": "C_O–Si_Hf(-1) + e⁻ → C_O–Si_Hf(-2)", "centre": "repulsive", "energy_released_eV": {"HSE06": 2.22, "DD-r²SCAN": 2.44, "HISS": 2.34, "r²SCAN": 1.78}, "Marcus's_barrier_eV": {"HSE06": 0.33, "DD-r²SCAN": 0.44, "HISS": 0.33, "r²SCAN": 0.16}, "emitted_light_eV": {"HSE06": 1.18, "DD-r²SCAN": 1.38, "HISS": 1.23, "r²SCAN": 0.81}, "its_width_at_0_K_eV": {"HSE06": 0.51, "DD-r²SCAN": 0.52, "HISS": 0.53, "r²SCAN": 0.49}, "absorbed_light_that_frees_the_carrier_eV": {"HSE06": 3.27, "DD-r²SCAN": 3.52, "HISS": 3.46, "r²SCAN": 2.76}, "direct_multiphonon_cross_section_at_300_K_cm²": {"HSE06": 2e-20, "DD-r²SCAN": 1.5e-21, "HISS": 1.7e-20, "r²SCAN": 9.5e-19}, "its_range_among_the_hybrids_in_decades": 1.1, "in_HSE06": {"coupling_eV_per_u½Å": 0.017, "coupling_taken_at": "C_O–Si_Hf(-2)", "Sommerfeld_factor_at_300_K": 0.015, "coefficient_at_300_K_cm³_per_s": 1.7e-13, "cross_section_cm²": {"150 K": 1.2e-21, "450 K": 1.5e-19}, "its_activation_energy_near_300_K_eV": 0.12}}, "hole_capture": {"reaction": "C_O–Si_Hf(-2) + h⁺ → C_O–Si_Hf(-1)", "centre": "attractive", "energy_released_eV": {"HSE06": 3.4, "DD-r²SCAN": 3.89, "HISS": 4.16, "r²SCAN": 2.69}, "barrier_rests_on_an_extended_curve_in": "HSE06, DD-r²SCAN and HISS", "Marcus's_barrier_eV": {"HSE06": 1.33, "DD-r²SCAN": 1.86, "HISS": 2.06, "r²SCAN": 0.75}, "emitted_light_eV": {"HSE06": 2.35, "DD-r²SCAN": 2.81, "HISS": 3.03, "r²SCAN": 1.71}, "its_width_at_0_K_eV": {"HSE06": 0.52, "DD-r²SCAN": 0.53, "HISS": 0.54, "r²SCAN": 0.51}, "absorbed_light_that_frees_the_carrier_eV": {"HSE06": 4.44, "DD-r²SCAN": 4.96, "HISS": 5.27, "r²SCAN": 3.66}, "doubts_on_the_cross_section": "In HSE06 the capture releases over three times its relaxation energy, where one vibration gives far too little, and other routes usually take over. An attractive centre often captures much faster through its hydrogen-like states.", "direct_multiphonon_cross_section_at_300_K_cm²": {"HSE06": "under 1e-24", "DD-r²SCAN": "under 1e-24", "HISS": "under 1e-24", "r²SCAN": 1.3e-23}, "in_HSE06": {"coupling_eV_per_u½Å": 0.0006, "coupling_taken_at": "C_O–Si_Hf(-1)", "Sommerfeld_factor_at_300_K": 18.0}}, "agreement_between_methods": {"the_level_lies": {"in the gap's upper half": "HSE06, DD-r²SCAN, HISS and r²SCAN"}, "the_lower_barrier_on_the_curves_is": {"the electron's": "HSE06, DD-r²SCAN, HISS and r²SCAN"}, "the_electron's_capture_is": {"inverted": "HSE06, DD-r²SCAN, HISS and r²SCAN"}, "the_hole's_capture_is": {"inverted": "HSE06, DD-r²SCAN, HISS and r²SCAN"}, "range_of_λ_among_the_hybrids_as_percent_of_its_mean": 7}, "atoms_in_HSE06": {"orbital_that_takes_the_carrier": "By Löwdin's projections at x = 0.5 and one k-point, which can make like atoms differ, it has 55% on C1 (mostly p), 11% on Zr1 (mostly d), 7% on Hf1 (mostly d) and 6% on Zr2 (mostly d), and 2% on the half of the atoms that is furthest from the defect.", "bonds_and_near_distances_that_change_most_Å_from_-1_to_-2": ["Zr2–C1 2.439 → 2.281", "Zr1–C1 2.325 → 2.204", "Hf1–C1 2.354 → 2.244", "Hf1–O7 2.069 → 2.168", "Zr2–O8 2.228 → 2.307", "Zr2–O6 2.163 → 2.228"], "columns": "atom | place at x = 0, in Å from the defect's middle | move to x = 1, in Å | moments at x = 0 and 1, in μB | Bader charges likewise", "nearest_atoms": ["Si1 | 0.59 0.65 -0.33 | -0.06 -0.06 0.06 | 0.04 0.00 | 3.12 3.07", "C1 | -0.59 -0.65 0.33 | -0.05 -0.04 0.08 | 0.56 0.00 | -1.76 -2.12", "O1 | -0.27 1.79 -1.19 | -0.02 -0.03 0.02 | 0.00 0.00 | -1.55 -1.55", "O2 | 1.09 1.19 1.18 | 0.03 0.03 0.00 | 0.03 0.00 | -1.54 -1.54", "O3 | 2.08 0.96 -1.15 | -0.03 -0.03 0.00 | 0.00 0.00 | -1.54 -1.53", "Zr1 | 0.31 -2.21 1.79 | -0.04 0.07 0.00 | 0.09 0.00 | 2.64 2.57", "Hf1 | -2.02 -2.25 -0.63 | 0.05 0.08 0.00 | 0.08 0.00 | 2.71 2.67", "Zr2 | -2.36 0.12 1.82 | 0.08 -0.05 -0.03 | 0.03 0.00 | 2.65 2.59", "O4 | -1.15 -1.07 -2.05 | -0.01 -0.02 -0.10 | 0.06 0.00 | -1.31 -1.33", "O5 | 1.99 -1.32 0.74 | 0.01 0.03 -0.01 | 0.01 0.00 | -1.34 -1.34", "O6 | -4.15 1.11 1.13 | 0.03 0.01 -0.02 | 0.00 0.00 | -1.37 -1.38", "O7 | -2.96 -3.94 -1.37 | -0.01 -0.01 0.00 | 0.01 0.00 | -1.38 -1.39", "O8 | -2.95 1.11 3.72 | 0.00 0.00 0.02 | 0.00 0.00 | -1.38 -1.38"]}, "curves_in_HSE06": {"columns": "x | Q in u½Å | the cell's energy in eV above its own minimum, of C_O–Si_Hf(-1) | of C_O–Si_Hf(-2). Brackets mark a point that the curve leaves out, as one charge's electrons are changing their state there or before it, and a dash one that wasn't obtained.", "points": ["-1.89 | -4.58 | 2.590 | (5.210)", "-1.38 | -3.34 | 1.396 | 3.828", "-0.90 | -2.18 | 0.597 | 2.554", "-0.43 | -1.04 | 0.138 | 1.499", "0.00 | 0.00 | 0.000 | 0.753", "0.25 | 0.61 | 0.047 | 0.429", "0.50 | 1.21 | 0.190 | 0.193", "0.75 | 1.82 | 0.429 | 0.049", "1.00 | 2.43 | 0.767 | 0.000", "1.42 | 3.46 | 1.568 | 0.146", "1.86 | 4.51 | 2.676 | 0.609", "2.29 | 5.55 | (4.030) | 1.411", "2.73 | 6.62 | – | 2.613"]}, "host_crystal": {"primitive_cell_Å": ["0.0000 5.0511 0.0000", "-0.0077 0.0000 5.0781", "5.2654 0.0000 -0.0080"], "supercell_matrix": [[-2, 1, -1], [1, -2, -1], [-1, -2, 1]], "nearest_image_Å": 12.5, "means_over_directions_in_r²SCAN": {"optical_permittivity": 4.88, "static_permittivity": 23.6, "mean_longitudinal_optical_phonon_meV": 83}, "masses_of_one_band_and_valley_in_HSE06": {"electron": {"density_of_states": 1.8, "harmonic_mean": 1.8}, "hole": {"density_of_states": 2.5, "harmonic_mean": 1.7}}}, "notes_on_the_results": {"notes_with_values_in_HSE06_unless_they_name_another_method": ["C_O–Si_Hf(-1) is never the lowest charge (a negative U), by at least 0.19 eV: +1 and -2 are equal at 3.51 eV from the valence band's edge, though their lowest states and its own aren't all on one kind of site.", "This C_O–Si_Hf(-2) lies 0.08 eV above the lowest that was found at that charge, which lies on site 3 of O's 4 kinds (2 Hf and 2 Zr at a mean 2.19 Å in the crystal). The level between the two charges' lowest states, which needs a change of site, is at 3.33 eV from the valence band's edge."]}, "run_times": ["HSE06 relaxation and search for lower electronic states in our DFT code, 4 runs (144 atoms): 30 to 43 s each on one H100.", "HSE06 in our DFT code: both charges' relaxations, the points of both curves, and the searches for lower electronic states (144 atoms): 225 s on one H100.", "HSE06 relaxation of the perfect supercell, and band edges in the primitive cell, in our DFT code (144 atoms): 24 s on one H200.", "HSE06 electron–phonon couplings with the band edges in our DFT code (144 atoms): 156 s on one H100.", "DD-r²SCAN in our DFT code: both charges' relaxations, the points of both curves, and the searches for lower electronic states (144 atoms): 298 s on one H100.", "DD-r²SCAN relaxation of the perfect supercell, and band edges in the primitive cell, in our DFT code (144 atoms): 24 s on one H200.", "HISS in our DFT code: both charges' relaxations, the points of both curves, and the searches for lower electronic states (144 atoms): 298 s on one H100.", "HISS relaxation of the perfect supercell, and band edges in the primitive cell, in our DFT code (144 atoms): 34 s on one H200.", "r²SCAN in our DFT code: both charges' relaxations, the points of both curves, and the searches for lower electronic states (144 atoms): 957 s on 32 vCPUs (Intel Xeon 6975P-C).", "r²SCAN relaxation of the perfect supercell, and band edges in the primitive cell, in our DFT code (144 atoms): 17 s on 32 vCPUs (AMD EPYC)."]}